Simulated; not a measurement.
{"formula": "BiS", "space_group": "Pnma", "property": "band gap under pressure", "method": {"name": "r²SCAN+rVV10, from cells of slightly less and more volume with the shape and atoms relaxed, at 0 K", "program": "dft", "known_error": "In our tests of r²SCAN on nine mostly stiff crystals without moments, the gap's dE/d ln V was on average 1.0 eV from the measured one and its dE/dP 7 meV per GPa, though a soft crystal's error per GPa can be many times that."}, "notes": ["The remaining notes are on the crystal's structure and ground state.", "Without spin–orbit coupling, the gap in r²SCAN+rVV10 of a compound of Pb, Bi or Po can be far wider than the real one, as it is in PbTe and Bi₂Te₃.", "With spin–orbit coupling a gap in r²SCAN+rVV10 is usually too narrow, so it needn't be nearer the real one than the gap without."], "caution": "Some of these results are doubtful; see the notes after them.", "values": {"gap_slope_with_pressure_meV_per_GPa": -48.4, "gap_slope_with_log_volume_eV": 1.34, "least_direct_gap_slope_with_log_volume_eV": 1.79, "hydrostatic_bulk_modulus_GPa": 27.6}, "structure": {"cell": {"a": 7.146, "b": 7.852, "c": 7.847}, "sites": [["Bi", "4c", 0.0434, 0.25, 0.0623], ["Bi", "4c", 0.1515, 0.25, 0.6008], ["S", "8d", 0.2103, 0.0213, 0.8397]], "relaxed_in": "r²SCAN+rVV10", "starting_structure": "a calculated one from the Alexandria database"}, "ground_state": {"method": "r²SCAN+rVV10", "program": "dft", "energy_above_hull_meV_per_atom": 117, "band_gap_eV": 0.34, "band_gap_with_spin_orbit_eV": 0.0, "magnetic_order": "none"}, "notes_on_the_results": {"notes": ["With 1% less and more volume (steps of 0.01 in ln V), and the shape and atoms relaxed, the pressure changes by +0.29 and −0.26 GPa, which is a bulk modulus of 27.6 GPa. Each 1% of volume changes a by 0.58%, b by 0.20% and c by 0.22%.", "The r²SCAN+rVV10 gap changes by −13 meV when squeezed and by +14 meV when stretched, so dE/d ln V is 1.34 eV and dE/dP is −48.4 meV per GPa.", "The least direct gap changes by −16 meV when squeezed and by +20 meV when stretched, so its dE/d ln V is 1.79 eV and its dE/dP is −64.9 meV per GPa.", "Spin–orbit coupling closes the gap in r²SCAN+rVV10, so these values, which leave it out, may be far off.", "The remaining notes are on the crystal's structure and ground state.", "Another structure of this formula, one built by analogy with a form of BiSe, in space group P-3m1, lies 77 meV per atom below the crystal."]}, "run_times": {"this_property": ["r²SCAN+rVV10 relaxation in a fixed cell, 8 runs (16 atoms, 96 k-points): from 8 s (1 step) to 39 s (7 steps) on 16 vCPUs, summing to 2.9 min.", "r²SCAN+rVV10 single point with band energies, 3 runs (16 atoms, 54 k-points, bands at 33 k-points): 7 to 9 s each on 16 vCPUs (Intel Xeon), summing to 23 s.", "Together these used 52 vCPU-minutes."]}}